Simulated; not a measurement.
{"formula": "RbSc(SeO3)2", "space_group": "P6_3mc", "property": "relaxed structure and ground state", "method": {"name": "PBE", "program": "VASP 6.6.1", "in_general": "The crystal is relaxed with density functional theory in VASP, a plane-wave PAW code, using PBE, a GGA functional, with spin. DFT starts from a learned potential's guess (PET-MAD or PET-OMat) where that lies near the starting structure, and from the starting structure too where the guess goes far. A few collinear magnetic orders are tried wherever a moment survives, and the relaxation keeps the starting symmetry unless such an order lowers it. All this is at 0 K, for perfectly ordered crystals, without zero-point energy, spin–orbit coupling, a Hubbard U or long-range dispersion forces. VASP gives the energies, forces and stresses, and our own optimiser moves the atoms and the cell, with the stress corrected for the finite cutoff."}, "values": {"volume_Å3_per_atom": 17.84, "density_g_per_cm3": 3.58, "formation_energy_eV_per_atom": -1.745, "band_gap_eV": 4.15, "least_direct_gap_eV": 4.17, "magnetic_order": "none"}, "structure": {"cell": {"a": 5.677, "c": 12.787}, "sites": [["Rb", "2b", "1/3", "2/3", 0], ["Sc", "2b", "1/3", "2/3", 0.3064], ["Se", "2a", 0, 0, 0.3408], ["Se", "2b", "1/3", "2/3", 0.6547], ["O", "6c", 0.1569, 0.8431, 0.4029], ["O", "6c", 0.4921, 0.5079, 0.7105]], "relaxed_in": "PBE", "starting_structure": "a measured one from the Crystallography Open Database", "before_relaxation": {"space_group": "P6_3mc", "cell": {"a": 5.593, "c": 12.233}, "sites": [["Rb", "2b", "1/3", "2/3", 0], ["Sc", "2b", "1/3", "2/3", 0.31], ["Se", "2a", 0, 0, 0.346], ["Se", "2b", "1/3", "2/3", 0.6551], ["O", "6c", 0.1559, 0.8441, 0.4097], ["O", "6c", 0.4894, 0.5106, 0.7129]]}}, "measured": ["Measured at 298 K: a = 5.593 Å and c = 12.233 Å (Song and Ok, Inorganic Chemistry, 2015; COD 4342920). The relaxed volume is 7.7% larger. In the measured cell, the relaxed fractional coordinates put every atom within 0.05 Å of its measured place."], "notes_on_the_results": {"notes": ["Relaxed RbSc(SeO₃)₂: space group P6_3mc, 20 atoms in the primitive cell, 17.84 Å³ per atom, 3.58 g/cm³", "Neighbours: Rb has 9 O (6 at 3.10 and 3 at 3.19 Å). Sc has 6 O (3 at 2.11 and 3 at 2.13 Å) [ScO₆ octahedron]. Se1 has 3 O at 1.74 Å [SeO₃ trigonal pyramid]. Se2 has 3 O at 1.72 Å [SeO₃ trigonal pyramid]. O1 has 1 Se at 1.74 Å, 1 Sc at 2.13 Å (Se–O–Sc 117°) and 2 Rb at 3.10 Å. O2 has 1 Se at 1.72 Å, 1 Sc at 2.11 Å (Se–O–Sc 169°) and 1 Rb at 3.19 Å. The shortest Rb–Sc distance is 3.92 Å.", "Formation energy: −1.745 eV per atom, from bcc Rb (space group Im-3m), hcp Sc (space group P6_3/mmc), trigonal Se (space group P3_121) and O₂ molecules.", "Magnetism: no moments survive from a start with parallel spins.", "Band gap (PBE): 4.15 eV, indirect, from a point near k = (0.1, 0.09, 0) to Γ. At their nearest, the two edges' k-points lie 0.20 Å⁻¹ apart. The least direct gap is 4.17 eV, at Γ. Here k is in the reciprocal axes of the conventional cell."]}, "run_times": {"this_calculation": ["VASP, PBE single point, 2 runs (20 atoms): 59 s (81 k-points) and 77 s (32 k-points, spin-polarised, light settings) on 32 vCPUs (AMD EPYC).", "The learned potential PET-OMat, finite-difference Hessian to precondition DFT's relaxation (20 atoms): 10 s on 4 vCPUs (AMD EPYC).", "VASP, PBE relaxation (20 atoms, 32 k-points, 4 steps): 2.6 min on 32 vCPUs (AMD EPYC).", "VASP, PBE single point with band energies (20 atoms, 32 k-points, bands at 64 k-points): 3.1 min on 32 vCPUs (Intel Xeon).", "Together these used 4.3 vCPU-hours."]}}